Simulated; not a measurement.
{"series": "Ions by the loss of X from Si(O)MeX, in the gas", "what_changes": "the ligand X", "about": "These values are gathered from the members' own records, and the series may have further members that aren't given here. A pair of members is compared in the methods that have both. The methods disagree on it if two put it in opposite orders, each by more than any stated margin, and it's otherwise too close to tell if one is within that margin. Signs are counted likewise. A percentage is null where the mean size is within the margin. Agreement between methods doesn't show that they're right.", "quantities": [{"quantity": "the threshold at 0 K of dissociative attachment, with the electron on what is lost, in eV", "methods_and_checks": ["A threshold is the least energy that an electron has to bring for the parts at rest, with no barrier or resonance calculated, and a negative one means that the step gives out energy. Single points in PySCF, in a triple-zeta basis with diffuse functions (quadruple zeta for CCSD(T)), on ωB97X-D3(BJ) structures, with a shared spin–orbit shift and, unless the value is vertical, zero-point energy. A member may never have been made. Each ion has the lowest form that any start reached. Other isomers weren't searched for, and may lie lower. Thresholds of attachment aren't checked against measurements."], "members": [{"member": "e⁻ + Si(O)HMe → Si(O)Me + H⁻ (X = H)", "ωB97M-V": 2.82, "PBE0-D3(BJ)": 2.82, "r²SCAN-D4": 2.72, "B2GP-PLYP-D3(BJ)": 2.99, "CCSD(T)": 2.87}, {"member": "e⁻ + Si(O)MeF → Si(O)Me + F⁻ (X = F)", "ωB97M-V": 3.1, "PBE0-D3(BJ)": 2.99, "r²SCAN-D4": 3.0, "B2GP-PLYP-D3(BJ)": 3.01, "CCSD(T)": 3.1}, {"member": "e⁻ + Si(O)MeCl → Si(O)Me + Cl⁻ (X = Cl)", "ωB97M-V": 1.02, "PBE0-D3(BJ)": 0.99, "r²SCAN-D4": 0.93, "B2GP-PLYP-D3(BJ)": 0.99, "CCSD(T)": 1.02}], "agreement": {"margin": 0.05, "all methods": {"on_each_member's_sign": {"agree": 3, "disagree": 0}, "on_each_pair's_order": {"agree": 2, "disagree": 0, "too_close_to_tell": 1}}, "PBE0-D3(BJ) against ωB97M-V": {"on_each_member's_sign": {"agree": 3, "disagree": 0}, "on_each_pair's_order": {"agree": 3, "disagree": 0}, "mean_difference": -0.0467, "mean_absolute_difference_as_percent_of_the_mean_size": 2.0, "mean_absolute_difference_in_changes_between_members_as_percent_of_their_mean_size": 5.3}, "r²SCAN-D4 against ωB97M-V": {"on_each_member's_sign": {"agree": 3, "disagree": 0}, "on_each_pair's_order": {"agree": 3, "disagree": 0}, "mean_difference": -0.0967, "mean_absolute_difference_as_percent_of_the_mean_size": 4.2, "mean_absolute_difference_in_changes_between_members_as_percent_of_their_mean_size": 0.5}, "B2GP-PLYP-D3(BJ) against ωB97M-V": {"on_each_member's_sign": {"agree": 3, "disagree": 0}, "on_each_pair's_order": {"agree": 2, "disagree": 0, "too_close_to_tell": 1}, "mean_difference": 0.0167, "mean_absolute_difference_as_percent_of_the_mean_size": 4.2, "mean_absolute_difference_in_changes_between_members_as_percent_of_their_mean_size": 12.5}, "CCSD(T) against ωB97M-V": {"on_each_member's_sign": {"agree": 3, "disagree": 0}, "on_each_pair's_order": {"agree": 3, "disagree": 0}, "mean_difference": 0.0167, "mean_absolute_difference_as_percent_of_the_mean_size": 0.7, "mean_absolute_difference_in_changes_between_members_as_percent_of_their_mean_size": 2.4}}}, {"quantity": "the threshold at 0 K of dissociative ionisation, in eV", "methods_and_checks": ["A threshold is the least energy that an electron has to bring for the parts at rest, with no barrier or resonance calculated, and a negative one means that the step gives out energy. Single points in PySCF, in a triple-zeta basis with diffuse functions (quadruple zeta for CCSD(T)), on ωB97X-D3(BJ) structures, with a shared spin–orbit shift and, unless the value is vertical, zero-point energy. A member may never have been made. Each ion has the lowest form that any start reached. Other isomers weren't searched for, and may lie lower. The check that follows covers only the members that are marked as within it. On 16 measured thresholds of dissociative ionisation (of halomethanes, three hydrides and three carbonyls), ωB97M-V is off by a mean of 0.25 eV (2.1%), which passes the limit of 3% that was set beforehand, as do its trends."], "members": [{"member": "e⁻ + Si(O)HMe → Si(O)Me⁺ + H + 2 e⁻ (X = H)", "ωB97M-V": 11.67, "PBE0-D3(BJ)": 11.66, "r²SCAN-D4": 11.67, "B2GP-PLYP-D3(BJ)": 11.6, "CCSD(T)": 11.72}, {"member": "e⁻ + Si(O)MeF → Si(O)Me⁺ + F + 2 e⁻ (X = F)", "ωB97M-V": 14.52, "PBE0-D3(BJ)": 14.46, "r²SCAN-D4": 14.56, "B2GP-PLYP-D3(BJ)": 14.47, "CCSD(T)": 14.58}, {"member": "e⁻ + Si(O)MeCl → Si(O)Me⁺ + Cl + 2 e⁻ (X = Cl)", "ωB97M-V": 12.7, "PBE0-D3(BJ)": 12.76, "r²SCAN-D4": 12.77, "B2GP-PLYP-D3(BJ)": 12.61, "CCSD(T)": 12.68}], "agreement": {"margin": 0.05, "all methods": {"on_each_member's_sign": {"agree": 3, "disagree": 0}, "on_each_pair's_order": {"agree": 3, "disagree": 0}}, "PBE0-D3(BJ) against ωB97M-V": {"on_each_member's_sign": {"agree": 3, "disagree": 0}, "on_each_pair's_order": {"agree": 3, "disagree": 0}, "mean_difference": -0.00333, "mean_absolute_difference_as_percent_of_the_mean_size": 0.3, "mean_absolute_difference_in_changes_between_members_as_percent_of_their_mean_size": 4.2}, "r²SCAN-D4 against ωB97M-V": {"on_each_member's_sign": {"agree": 3, "disagree": 0}, "on_each_pair's_order": {"agree": 3, "disagree": 0}, "mean_difference": 0.0367, "mean_absolute_difference_as_percent_of_the_mean_size": 0.3, "mean_absolute_difference_in_changes_between_members_as_percent_of_their_mean_size": 2.5}, "B2GP-PLYP-D3(BJ) against ωB97M-V": {"on_each_member's_sign": {"agree": 3, "disagree": 0}, "on_each_pair's_order": {"agree": 3, "disagree": 0}, "mean_difference": -0.07, "mean_absolute_difference_as_percent_of_the_mean_size": 0.5, "mean_absolute_difference_in_changes_between_members_as_percent_of_their_mean_size": 1.4}, "CCSD(T) against ωB97M-V": {"on_each_member's_sign": {"agree": 3, "disagree": 0}, "on_each_pair's_order": {"agree": 3, "disagree": 0}, "mean_difference": 0.03, "mean_absolute_difference_as_percent_of_the_mean_size": 0.3, "mean_absolute_difference_in_changes_between_members_as_percent_of_their_mean_size": 2.8}}}, {"quantity": "the threshold at 0 K of dissociative attachment, with the electron on what remains, in eV", "methods_and_checks": ["A threshold is the least energy that an electron has to bring for the parts at rest, with no barrier or resonance calculated, and a negative one means that the step gives out energy. Single points in PySCF, in a triple-zeta basis with diffuse functions (quadruple zeta for CCSD(T)), on ωB97X-D3(BJ) structures, with a shared spin–orbit shift and, unless the value is vertical, zero-point energy. A member may never have been made. Each ion has the lowest form that any start reached. Other isomers weren't searched for, and may lie lower. Thresholds of attachment aren't checked against measurements."], "members": [{"member": "e⁻ + Si(O)HMe → Si(O)Me⁻ + H (X = H)", "ωB97M-V": 1.66, "PBE0-D3(BJ)": 1.66, "r²SCAN-D4": 1.72, "B2GP-PLYP-D3(BJ)": 1.7, "CCSD(T)": 1.65}, {"member": "e⁻ + Si(O)MeF → Si(O)Me⁻ + F (X = F)", "ωB97M-V": 4.51, "PBE0-D3(BJ)": 4.46, "r²SCAN-D4": 4.61, "B2GP-PLYP-D3(BJ)": 4.57, "CCSD(T)": 4.5}, {"member": "e⁻ + Si(O)MeCl → Si(O)Me⁻ + Cl (X = Cl)", "ωB97M-V": 2.69, "PBE0-D3(BJ)": 2.76, "r²SCAN-D4": 2.82, "B2GP-PLYP-D3(BJ)": 2.7, "CCSD(T)": 2.6}], "agreement": {"margin": 0.05, "all methods": {"on_each_member's_sign": {"agree": 3, "disagree": 0}, "on_each_pair's_order": {"agree": 3, "disagree": 0}}, "PBE0-D3(BJ) against ωB97M-V": {"on_each_member's_sign": {"agree": 3, "disagree": 0}, "on_each_pair's_order": {"agree": 3, "disagree": 0}, "mean_difference": 0.00667, "mean_absolute_difference_as_percent_of_the_mean_size": 1.4, "mean_absolute_difference_in_changes_between_members_as_percent_of_their_mean_size": 4.2}, "r²SCAN-D4 against ωB97M-V": {"on_each_member's_sign": {"agree": 3, "disagree": 0}, "on_each_pair's_order": {"agree": 3, "disagree": 0}, "mean_difference": 0.0967, "mean_absolute_difference_as_percent_of_the_mean_size": 3.3, "mean_absolute_difference_in_changes_between_members_as_percent_of_their_mean_size": 2.5}, "B2GP-PLYP-D3(BJ) against ωB97M-V": {"on_each_member's_sign": {"agree": 3, "disagree": 0}, "on_each_pair's_order": {"agree": 3, "disagree": 0}, "mean_difference": 0.0367, "mean_absolute_difference_as_percent_of_the_mean_size": 1.2, "mean_absolute_difference_in_changes_between_members_as_percent_of_their_mean_size": 1.8}, "CCSD(T) against ωB97M-V": {"on_each_member's_sign": {"agree": 3, "disagree": 0}, "on_each_pair's_order": {"agree": 3, "disagree": 0}, "mean_difference": -0.0367, "mean_absolute_difference_as_percent_of_the_mean_size": 1.2, "mean_absolute_difference_in_changes_between_members_as_percent_of_their_mean_size": 2.8}}}]}